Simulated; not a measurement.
{"formula": "(ClO2)BF4", "space_group": "Cc", "property": "refractive index and optical absorption", "method": {"name": "r²SCAN+rVV10 by independent particles, moved to HSE06's gap, without excitons, local fields, phonons or spin–orbit coupling", "program": "dft", "known_error": "In our tests on three crystals of molecules or rare-gas atoms the refractive index was 6 to 9% too high, partly because their relaxed cells are denser than the measured ones."}, "notes": ["Local fields, which are strong in a molecule or a molecular ion, would lower the index most along its bonds, and can halve the birefringence.", "The onsets rest on HSE06's gap, which is too narrow in such crystals, and leave out excitons, which lower a real edge and so take back much of that error, or reverse it. In our two tests, that gap lay 0.3 and 0.4 eV above the measured edge of absorption.", "Coordinates of k are in the reciprocal axes of the conventional cell.", "The remaining notes are on the crystal's structure and ground state.", "In a crystal of molecules, the gap in r²SCAN+rVV10 was typically 35 to 45% narrower than by G₀W₀ in our tests."], "values": {"refractive_index_at_long_wavelengths": 1.61, "electronic_permittivity": 2.6, "refractive_index_at_589_nm": 1.65, "refractive_index_at_589_nm_by_polarisation": {"at 32° from c": 1.48, "at 42° from a": 1.7, "along b": 1.77}, "birefringence_at_long_wavelengths": 0.261, "birefringence_at_589_nm": 0.285, "abbe_number": 20, "onset_of_direct_absorption_at_1_per_μm_eV": 4.07, "onset_above_band_gap_eV": 0.02, "onset_of_direct_absorption_at_10_per_μm_eV": 4.24, "direct_absorption_at_589_nm_per_μm": 0, "efficiency_of_an_ideal_solar_cell_0.5_μm_thick_by_direct_absorption_percent": 0.0}, "structure": {"cell": {"a": 5.226, "b": 8.246, "c": 9.389, "beta": 100}, "sites": [["B", "4a", 0, 0.0743, 0], ["Cl", "4a", 0.0024, 0.429, 0.2367], ["O", "4a", 0.4286, 0.2135, 0.8029], ["O", "4a", 0.4496, 0.0798, 0.2972], ["F", "4a", 0.1454, 0.2093, 0.048], ["F", "4a", 0.1423, 0.0684, 0.5482], ["F", "4a", 0.2632, 0.4264, 0.5471], ["F", "4a", 0.4526, 0.4299, 0.3457]], "relaxed_in": "r²SCAN+rVV10", "starting_structure": "a measured one from the Crystallography Open Database"}, "ground_state": {"method": "r²SCAN+rVV10", "program": "dft", "energy_above_hull_meV_per_atom": 0, "magnetic_order": "none"}, "notes_on_the_results": {"notes": ["Every transition is moved up by 1.48 eV, which makes the least direct gap 4.06 eV, as in HSE06. That is also its band gap.", "The transition across r²SCAN+rVV10's least direct gap, at the zone-boundary point k = (0, 1, 0), is weak: its Kane energy 2|p|²/m is 0.05 eV, as a mean over polarisations. That is summed over the 2 transitions within about 0.03 eV of the lowest. No transition at that point up to 3.0 eV higher has a mean Kane energy of 1 eV.", "Some polarisation reaches 1 per μm at 4.06 eV, and at 4.26 eV all of them do, a spread of 0.20 eV. The first polarisation lies at 36° from a and the last at 31° from c, 85° apart.", "Up to 11 eV, the mean ε₂, smoothed by 0.1 eV, has peaks of 3.4 at 4.4 eV, 1.8 at 5.3 eV, 3.4 at 6.6 eV and 0.57 at 8.3 eV.", "The remaining notes are on the crystal's structure and ground state.", "Its volume ends 12% smaller than in the measured structure from which it began. The calculation leaves out thermal and zero-point expansion."]}, "run_times": {"this_property": ["HSE06 single point with band energies (16 atoms, 42 k-points, bands at 4 k-points): 17 s on 16 vCPUs (AMD EPYC).", "r²SCAN+rVV10 single point with independent-particle optics (16 atoms, 108 k-points, 95 bands, k·p interpolation between the k-points): 58 s on 4 vCPUs (AMD EPYC).", "r²SCAN+rVV10 single point with independent-particle optics (16 atoms, 108 k-points, 1 k-point for the optics, 25 empty bands): 45 s on 4 vCPUs (AMD EPYC).", "Together these used 11 vCPU-minutes."]}}